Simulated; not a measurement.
{"formula": "NiO", "space_group": "Fm-3m", "property": "relaxed structure and ground state", "method": {"name": "PBE+D3", "program": "dft", "in_general": "The crystal is relaxed with density functional theory in a plane-wave PAW code, using PBE+D3, with spin. That is PBE, a GGA functional, with the D3(BJ) correction for dispersion forces. DFT starts from a learned potential's guess (PET-MAD or PET-OMat) where that lies near the starting structure, and from the starting structure too where the guess goes far. A few collinear magnetic orders are tried wherever a moment survives, and the relaxation keeps the starting symmetry unless such an order lowers it. All this is at 0 K, for perfectly ordered crystals, without zero-point energy, spin–orbit coupling or a Hubbard U."}, "caution": "Some of these results are doubtful; see the notes after them.", "values": {"volume_Å3_per_atom": 9.06, "density_g_per_cm3": 6.84, "formation_energy_eV_per_atom": -0.653, "band_gap_eV": 0.94, "least_direct_gap_eV": 1.13, "magnetic_order": "antiferromagnetic", "net_spin_moment_μB_per_formula_unit": 0.0, "largest_atomic_spin_moment_μB": 1.36}, "structure": {"cell": {"a": 4.17}, "sites": [["Ni", "4a", 0, 0, 0], ["O", "4b", 0.5, 0.5, 0.5]], "relaxed_in": "PBE+D3", "starting_structure": "a measured one from the Crystallography Open Database", "before_relaxation": {"space_group": "Fm-3m", "cell": {"a": 4.177}, "sites": [["Ni", "4a", 0, 0, 0], ["O", "4b", 0.5, 0.5, 0.5]]}}, "measured": ["Measured at an unlisted temperature: a = 4.177 Å (Malingowski et al., Inorganic Chemistry, 2012; COD 4329325). The relaxed volume is 0.5% smaller."], "notes_on_the_results": {"notes": ["Relaxed NiO: space group Fm-3m, 2 atoms in the primitive cell, 9.06 Å³ per atom, 6.84 g/cm³", "Neighbours: Ni has 6 O at 2.08 Å [NiO₆ octahedron]. O has 6 Ni at 2.08 Å. The shortest Ni–Ni distance is 2.95 Å.", "Formation energy: −0.653 eV per atom, from ferromagnetic fcc Ni (space group Fm-3m) and O₂ molecules.", "D3's coefficients for Ni aren't steady in this crystal. As its lengths go from 85% to 102%, their change moves D3's energy by 27 meV per atom, by the program s-dftd3. In our tests of HSE06+D3, crystals in which it moved by over 8 meV per atom typically came out 2% larger in volume than in r²SCAN+rVV10, and others 3% smaller. So this cell and its energy may be false.", "Magnetism: antiferromagnetic, with no net moment. Spins are opposed in half of the Ni–Ni pairs at 2.95 Å and in all at 4.17 Å. The spins form alternating (111) layers, 2.4 Å apart. The pairs that O bridges at over 140° are Ni–O–Ni at 4.17 Å (180°), all opposed. The moments within atomic spheres, whose radii are about 0.4 of each atom's shortest bond and so grow with it, are Ni ±1.36 μB.", "This is the lowest state found from seven collinear starts. On the structure relaxed from parallel spins, rougher runs with fewer k-points give the states these energies in meV per Ni, by the share of Ni–Ni pairs that are opposed: this order (half at 2.96 Å and all at 4.19 Å), −269; 1/4 at 2.96 Å and half at 4.19 Å, −158; 1/3 at 2.96 Å and 1/3 at 4.19 Å, −90; 2/3 at 2.96 Å and 1/3 at 4.19 Å, −69; parallel, 0. With each relaxed and with the full k-points, this state lies 269 meV per Ni below parallel spins. The list leaves out further states, from +38 up. In the list, the states at −90, −69 and 0 are metals.", "This order strains the crystal by up to 0.5%, which is averaged out in the structure above.", "Band gap (PBE+D3): 0.94 eV, indirect. The least direct gap is 1.13 eV. That is in the zone of the magnetic cell, which is twice as large as the crystal's primitive cell and folds its bands."], "on_the_method": {"caveats": ["D3's coefficients for Ni aren't steady in this crystal. As its lengths go from 85% to 102%, their change moves D3's energy by 27 meV per atom, by the program s-dftd3. In our tests of HSE06+D3, crystals in which it moved by over 8 meV per atom typically came out 2% larger in volume than in r²SCAN+rVV10, and others 3% smaller. So this cell and its energy may be false.", "D3's coefficients change steeply with this crystal's size, which may have given it a false cell, energy, modulus or magnetic order."]}}, "run_times": {"this_calculation": ["PBE+D3 single point, 11 runs: from 1 s (2 atoms, 10×10×10 k-mesh, light settings) to 10 s (4 atoms, 1,323 k-points, spin-polarised) on 4 vCPUs (Intel Xeon), summing to 46 s.", "PBE+D3 relaxation, 3 runs (spin-polarised): from 7 s (4 atoms, 500 k-points, 5 steps) to 20 s (2 atoms, 22×22×22 k-mesh, 4 steps) on 4 vCPUs (Intel Xeon), summing to 37 s.", "PBE+D3 single point with band energies, 3 runs (4 atoms, 1,323 k-points, spin-polarised): from 5 s (bands at 22 k-points) to 11 s (bands at 23 k-points) on 4 vCPUs (Intel Xeon), summing to 26 s.", "s-dftd3, D3 dispersion energies at several volumes (2 atoms): 1 s on 4 vCPUs (AMD EPYC).", "Together these used 7.3 vCPU-minutes."]}}